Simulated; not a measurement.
{"formula": "La3SiTe2", "space_group": "Immm", "property": "optical response and colour of a metal", "method": {"name": "r²SCAN+rVV10", "program": "dft", "known_error": "In our tests on 21 metals, its reflectance near 633 nm missed the measured one by 4 percentage points in the median, but by 19 to 28 in copper, TiN and AuAl₂, and in an earlier test by 38 in VN."}, "notes": ["The spectrum is that of independent particles, without local fields or spin–orbit coupling. The free electrons' damping isn't calculated, but taken as 0.1 eV. The transitions between bands are smeared by 0.1 eV, and their lifetimes, which would smooth peaks and dips, are left out.", "A reflectance is a flat surface's at normal incidence, and the colour is that of its mirror reflection in daylight. They and ε are means over polarisations. The film is free-standing and has that mean ε, and the sunlight is AM1.5G. The sphere is far smaller than the wavelength, and a value for a range is a mean over photon energy.", "r²SCAN+rVV10 misplaces the f levels of La, so the transitions from or to them are unreliable.", "The lowest plasmon is taken as the first energy at which ε₁ rises through zero with an ε₂ under 2, or under 5 if that zero is sharp. The strongest peak of energy loss can lie far higher."], "caution": "Some of these results are doubtful; see the notes after them.", "structure": {"cell": {"a": 4.488, "b": 6.384, "c": 13.726}, "sites": [["La", "2a", 0, 0, 0], ["La", "4i", 0, 0, 0.3499], ["Si", "2d", 0.5, 0, 0.5], ["Te", "4j", 0.5, 0, 0.1718]], "relaxed_in": "r²SCAN+rVV10", "starting_structure": "a guess, made by putting other elements into a structure that a learned potential had relaxed, and scaling its cell"}, "values": {"unscreened_plasma_energy_of_free_electrons_eV": 3.31, "least_unscreened_plasma_energy_over_polarisations_eV": 3.21, "polarisation_of_plasmon_and_onset": "none, as they are those of the mean ε", "lowest_plasmon_eV": 0.9, "interband_onset_eV": null, "width_of_clear_window_above_plasmon_eV": 0.01, "reflectance_percent": {"450 nm": 32, "550 nm": 32, "633 nm": 29, "650 nm": 30}, "permittivity_at_633_nm": {"ε1": 6.4, "ε2": 6.8}, "interband_ε2": {"0.5 eV": 1.3, "0.75 eV": 0.54, "1 eV": 2.1, "1.25 eV": 6.2, "1.5 eV": 7.3, "2 eV": 6.6, "3 eV": 7.6, "5 eV": 9.9}, "colour_CIELAB": {"L*": 63, "a*": -2, "b*": -1, "C*": 2}, "sunlight_absorbed_by_an_opaque_piece_percent": 65, "daylight_through_a_10_nm_film_percent": 48, "width_of_hyperbolic_range_eV": 0.0, "absorption_of_a_small_sphere_in_water_um2_per_um3": {"400 to 700 nm": 13, "700 to 1350 nm": 7.1}, "mean_interband_ε2_from_800_to_2500_nm": 3.4}, "ground_state": {"method": "r²SCAN+rVV10", "program": "dft", "energy_above_hull_meV_per_atom": 15, "magnetic_order": "none"}, "notes_on_the_results": {"notes": ["The free electrons' plasma energy is 3.31 eV (3.2 along a, 3.5 along b and 3.2 along c). With the transitions between bands, the lowest plasmon lies at 0.90 eV, where the mean ε₁ rises through zero and ε₂, with the free electrons' part, is 2.4. With such a loss a zero counts only if its width is under a fifth of its energy, and this one's width is 0.11 eV, which depends on the assumed damping. By axis, the lowest plasmons are: 0.90 eV along a, 0.92 eV along b and 0.89 eV along c.", "Up to 8 eV, the mean ε₂ of the transitions between bands has local peaks of 7.9 at 2.6 eV and 10 at 4.7 eV. It is already over 1 at 0.3 eV, the lowest energy that is looked at, so no onset is given. But it falls under 1 higher up. Counting only energies below 5 eV, it stays there longest from 0.55 eV, and that stretch ends at 0.91 eV. It stays under 1 from the plasmon up to 0.91 eV, which is a clear window of 0.01 eV, less than the transitions are smeared by.", "At 633 nm, depending on the polarisation, it reflects 28% along a, 27% along b and 34% along c, a contrast of 7 points.", "Between 0.5 and 5 eV, a small sphere of it in water absorbs with its most prominent peak at 0.83 eV, where its cross-section for each volume is 34 μm² per μm³ and ε is −3.4 + 2.1i for the polarisation that absorbs most. By 5 eV that cross-section has risen further, to 46. The sphere's plasmon needs ε₁ near −3.5 and a small ε₂.", "From 4.99 eV to 5.83 eV, ε₁ is negative for one polarisation and positive for another, and that is the widest of several such stretches. But to count as hyperbolic it has to be larger in size than ε₂ in both, and no such range is 0.05 eV wide. Within that stretch it comes nearest at 5.28 eV, where ε is −1.8 + 7.2i along a, 1.7 + 7.9i along b and −0.74 + 8.9i along c.", "The remaining notes are on the crystal's structure and ground state.", "The crystal lies 15 meV per atom above another structure of this formula, one from Alexandria in space group Fddd."]}, "run_times": {"this_property": ["r²SCAN+rVV10 single point with independent-particle optics (6 atoms, 320 k-points, 160-point k-mesh for the optics, 126 bands, k·p interpolation between the k-points): 3.5 min on 4 vCPUs (Intel Xeon)."]}}